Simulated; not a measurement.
{"formula": "Ti3NbN4", "space_group": "Pm-3m", "property": "barrier to an atom's migration", "of": {"atom": "N", "mechanism": "vacancy", "path": "the easiest"}, "method": {"name": "r²SCAN in a supercell, on paths from nudged elastic bands in the learned potential PET-MAD", "program": "The DFT code, with UPET 0.3.1 and ASE 3.30 for the paths"}, "notes": ["The barrier is the least energy, above the lowest form of one isolated vacancy, at which the hops that were found join into an endless path. The energy to make the vacancy, its binding to other defects, and zero-point motion are left out.", "The supercell has 64 atoms and repeats every 8.6 Å, with the crystal's lattice held. The vacancy is neutral, since the crystal is a metal.", "The potential's own values and the size corrections come from structures that the learned potential PET-MAD relaxed and DFT didn't. The potential was trained on r²SCAN.", "Each energy has its own size correction, for the strain between the defect and its periodic copies, which the potential finds in a cell of 256 atoms.", "An element's sites are numbered in the order in which the structure lists them.", "Fixed settings of the search for hops, unless a run says otherwise: BFGS relaxes the defect's forms to 0.015 eV/Å or for 150 steps, whichever comes first. A band starts with 5 to 9 images between its ends, and has springs of 1 eV/Å² and the improved tangent. FIRE moves it to 0.3 eV/Å or for 25 steps, and then, with its top image climbing and looser limits for the others, to 0.04 eV/Å or for 80 steps. A band that passes a resting place is split there. A top image that hasn't settled is then moved on its own, by BFGS. A hop is given up if its ends relax to other places, if over 0.12 eV/Å is left on its top image, or if an atom jumps over 2.2 Å between images. In a larger cell BFGS relaxes each form and saddle to 0.01 eV/Å or for 110 steps, with a saddle kept from moving along its band. Any band still running 120 minutes into the search is stopped, and so is any relaxation at 180 minutes.", "Fixed settings of DFT's correction of a hop: it takes up to 10 quasi-Newton steps, which start from the potential's force constants and move no atom over 0.2 Å. They end once the next is predicted to change the energy by under 0.02 eV, or 0.06 after the last that is allowed, and that change is added. A saddle whose first forces reach 0.15 eV/Å (rms) is also tested by a step off it, if any step is left."], "caution": "Some of these results are doubtful; see the notes after them.", "structure": {"cell": {"a": 4.285}, "sites": [["Ti", "3c", 0, 0.5, 0.5], ["Nb", "1a", 0, 0, 0], ["N", "1b", 0.5, 0.5, 0.5], ["N", "3d", 0.5, 0, 0]], "relaxed_in": "r²SCAN", "starting_structure": "an ordered model of a disordered alloy, made by putting other elements into a structure from the Materials Project or the Crystallography Open Database and relaxing it with the learned potential PET-OMat"}, "values": {"barrier_eV": 2.89, "path_crosses_the_crystal": "in all three directions", "hops_calculated_in_DFT": [{"between": "N2 and N1", "length_Å": 3.03, "direction": "along ⟨110⟩", "saddle_above_the_lowest_form_eV": 2.89}, {"between": "N2 and N2", "length_Å": 3.03, "direction": "along ⟨110⟩", "saddle_above_the_lowest_form_eV": 3.41}], "neighbours_of_the_moving_atom": {"at_the_limiting_saddle": "2 Ti at 1.85 Å, 1 more Ti at 2.35 Å and 2 Nb at 2.41 to 2.53 Å", "nearest_other_atom_there": "Ti at 2.50 Å", "nearest_Ti_there_had_they_not_moved": "1.53 Å", "nearest_Ti_when_it_is_on_its_lattice_site": "6 at 2.14 Å"}, "size_correction_in_the_barrier_eV": -0.26, "by_the_learned_potential_alone": {"barrier_eV": 3.03, "energies_along_the_limiting_hop_without_size_correction_eV": [0.0, 1.24, 3.07, 3.29, 2.9, 1.57, 0.68], "limiting_hop_bows_by_Å": 0.0}}, "ground_state": {"method": "r²SCAN", "program": "dft", "energy_above_hull_meV_per_atom": 61, "magnetic_order": "none"}, "notes_on_the_results": {"notes": ["In PET-MAD the perfect supercell is slightly unstable: relaxed from small random shifts, its atoms end up to 0.05 Å from their sites, and its energy falls by 0.6 meV per atom, or 0.04 eV in all. The hops are those of the distorted supercell, with one of each kind standing for the rest.", "As the potential relaxes it, without DFT, the vacancy is lowest at N2. It is 0.67 eV higher at N1.", "On the potential's vacancy and saddle, r²SCAN found forces of 0.21 eV/Å (rms). Relaxing them in r²SCAN moved atoms by up to 0.26 Å. That took 2 steps for the vacancy and 3 steps for the saddle.", "The potential's own barrier is rough, as any over 3 eV is, since a potential learns few cells that are so squeezed.", "In the supercell the potential has 3.29 eV for the saddle that limits its own easiest path, and on the same structures, with no atom moved, a second potential, PET-OMat, has 2.77 eV.", "The search follows a limited number of forms and hops, and can miss a lower path. Of 5 candidate hops, 2 were followed to a saddle."]}, "run_times": {"this_property": ["The learned potential PET-MAD, relaxations and nudged elastic bands for a vacancy's hops (63 atoms, at least 2 paths, minima and saddles relaxed again with 255 atoms): 3.0 min on 16 vCPUs (AMD EPYC).", "The learned potential PET-MAD, finite-difference Hessian to precondition DFT's steps, 3 runs (63 atoms): 37 to 71 s each on 4 vCPUs, summing to 2.6 min.", "r²SCAN single point, 16 runs (63 atoms, 5×5×5 k-mesh): 66 s to 2.6 min each on 16 vCPUs (AMD EPYC), summing to 30 min.", "Together these used 8.9 vCPU-hours."]}}